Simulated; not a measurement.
{"formula": "CaAg2O4", "space_group": "I4_1/a", "property": "elastic stiffness", "method": {"name": "r²SCAN, from the stresses under strains of about 1% with the atoms relaxed, at 0 K", "program": "dft", "known_error": "In our tests of r²SCAN on semiconductors and insulators without moments, the bulk modulus was typically 6% from the measured one (167 crystals), and the shear modulus 4%, mostly too high (57)."}, "notes": ["The constants are the independent ones, in Voigt's notation, with x along a and y in the plane of a and b.", "The first three moduli are a polycrystal's, as Hill's means of Reuss's and Voigt's bounds, and they give the sound speeds and the Debye temperature. The hydrostatic bulk modulus is a single crystal's, in the limit of zero pressure. The minimum conductivity is Cahill's estimate of what vibrations alone would carry in the same solid fully disordered, at high temperature, and isn't the crystal's.", "An elastically stable crystal can still have unstable vibrations.", "The remaining notes are on the crystal's structure and ground state.", "In our tests on oxides and fluorides of Cu or Ag that is beyond divalent, the gap in r²SCAN was typically 45 to 65% narrower than HSE06's, which may itself be too wide."], "caution": "The crystal's structure or ground state is in some doubt; see the notes after the results.", "values": {"bulk_modulus_GPa": 111, "shear_modulus_GPa": 49.3, "young_modulus_GPa": 129, "poisson_ratio": 0.31, "elastically_stable": true, "elastic_constants_GPa": {"C11": 165, "C12": 64.5, "C13": 76.7, "C33": 261, "C44": 48.8, "C66": 40.0, "C16": 17.6}, "density_g_per_cm3": 5.99, "hydrostatic_bulk_modulus_GPa": 108, "bulk_modulus_bounds_GPa": [108, 114], "shear_modulus_bounds_GPa": [46.1, 52.4], "universal_anisotropy_index": 0.73, "bulk_over_shear_modulus": 2.26, "young_moduli_along_x_y_z_GPa": [116, 116, 209], "linear_compressibilities_along_x_y_z_per_TPa": [3.83, 3.83, 1.58], "longitudinal_sound_speed_km_per_s": 5.43, "transverse_sound_speed_km_per_s": 2.87, "mean_sound_speed_km_per_s": 3.21, "debye_temperature_K": 410, "minimum_lattice_thermal_conductivity_W_per_m_K": 1.1}, "structure": {"origin_choice": 2, "cell": {"a": 5.939, "c": 10.056}, "sites": [["Ag", "8c", 0, 0, 0], ["Ca", "4b", 0, 0.25, 0.625], ["O", "16f", 0.1488, 0.0456, 0.8233]], "relaxed_in": "r²SCAN", "starting_structure": "a calculated one from the Materials Project"}, "ground_state": {"method": "r²SCAN", "program": "dft", "energy_above_hull_meV_per_atom": 0, "magnetic_order": "none"}, "notes_on_the_results": {"notes": ["The remaining notes are on the crystal's structure and ground state.", "Learned potentials relaxed some other structures of this formula and put them higher, and DFT didn't calculate them, so one may still be lower."]}, "run_times": {"this_property": ["r²SCAN relaxation in a fixed cell for the elastic constants, 5 runs (14 atoms, 5×5×5 k-mesh): from 7 s (1 step) to 19 s (4 steps) on 16 vCPUs (AMD EPYC), summing to 75 s."]}}